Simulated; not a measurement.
{"material": "amorphous Si₇₁B₂₀Al₉ oxynitride with 20% N", "family": "silicate glasses and oxynitrides", "design": {"base": "Si", "second": "Al", "second_percent": 9, "third": "B", "third_percent": 20, "fourth": null, "fourth_percent": 0, "nitrogen": 20}, "nominal_atomic_percent": {"Al": 3.35, "B": 7.45, "N": 12.55, "O": 50.22, "Si": 26.43}, "method": "One cell of this glass, which learned potentials quenched from the melt and DFT then relaxed. One cell's values scatter about the glass's. Springs kept the hot anions from pairing. So fast a quench leaves more disorder than a real glass has, and the composition may really crystallise or unmix. VASP then calculated the cells in r²SCAN+rVV10 at one k-point, without spin. A cell counts as relaxed if no force is over 0.15 eV/Å. A learned potential proposes how the ions follow a strain or a field, and directions in which it slides are pinned. That can leave one cell's modulus a fifth too high. The moduli are Voigt's averages, an upper bound. Neighbours are counted within 1.32 times the cation's usual distance to its three nearest anions, and their means are over the cations. The mean bond length averages each kind of bond's median. The formation energy is from the elements' crystals and molecules, whose runs had their own cutoff and k-meshes, with no correction. The electrons' responses are plain r²SCAN's. The spectrum is of independent electrons on a finer mesh, with the empty bands raised by HSE06's shift. Tauc's line is fitted where α is 30,000 to 200,000 per cm, and no gap is given where it ends well below the cells' lowest transitions. The index is at 633 nm, from ε∞ in a finite field, with that spectrum's dispersion.", "check_against_measurements": {"summary": "Against measurements on dense films and bulk glasses of oxides and oxynitrides, this method's mean error, and its root-mean-square error in a change, were: density 1% low and 5% (45 cases); Young's modulus 18% low and 21% (29 cases); index 1% high and 3% (34 cases); dielectric constant κ 3% low and 37% (76 cases); Tauc gap 13% low and 23% (31 cases, and 1 with no value). Over amorphous materials of all sorts, they were 1% high and 2% for 50 bond lengths, and 1% high and 13% for 53 coordination numbers. No formation energy or thermal conductivity was compared.", "properties": {"density": {"bar": "met", "least_change_taken_as_resolved": "12%"}, "Young's modulus": {"bar": "missed, with an error in a change of 21% (23% among films), against a bar of 11% and 64% for predicting no change", "least_change_taken_as_resolved": "26%"}, "refractive index": {"bar": "missed, with an error in a change of 4.1% among films, against a bar of 3.5% and 19% for predicting no change", "least_change_taken_as_resolved": "7%"}, "dielectric constant κ": {"bar": "missed, with an error in a change of 37% (45% among films), against a bar of 15% and 90% for predicting no change", "least_change_taken_as_resolved": "45%"}, "Tauc gap": {"bar": "missed, with an error in a change of 23%, against a bar of 9% and 39% for predicting no change", "least_change_taken_as_resolved": "26%"}, "mean bond length": {"bar": "missed, with an error in a change of 2.7% among films, against a bar of 2% and 22% for predicting no change", "least_change_taken_as_resolved": "4%"}, "mean coordination number": {"bar": "missed, with an error in a change of 13% (15% among films), against a bar of 10% and 69% for predicting no change", "least_change_taken_as_resolved": "17%"}}}, "caution": "Some of these results are doubtful; see the notes after them.", "atoms_in_the_cell": {"Al": 3, "B": 8, "N": 13, "O": 51, "Si": 27}, "density_g_per_cm3": 2.264, "youngs_modulus_gpa": 82.611, "mean_coordination": 3.737, "mean_bond_length_angstrom": 1.619, "formation_energy_ev_per_atom": -2.43, "static_dielectric_constant": 4.345, "refractive_index": 1.558, "tauc_gap_ev": 5.611, "bulk_modulus_gpa": 53.147, "shear_modulus_gpa": 33.286, "electronic_dielectric_constant": 2.391, "hse06_gap_between_levels_at_gamma_ev": 5.34, "failures": [], "structure_from_the_learned_potential": {"cubic_cell_side_angstrom": 11.223, "positions_angstrom": {"Al": [[1.633, 4.454, 4.695], [6.304, 5.73, 1.102], [10.47, 8.777, 2.525]], "B": [[8.578, 7.499, 1.973], [1.865, 2.482, 2.843], [5.944, 2.923, 0.83], [1.722, 9.553, 1.16], [9.749, 1.122, 1.17], [2.579, 0.853, 10.183], [3.811, 6.698, 8.422], [3.524, 5.552, 6.074]], "N": [[3.531, 4.998, 4.855], [3.008, 7.055, 9.616], [0.454, 9.972, 1.763], [2.495, 4.354, 10.517], [8.686, 0.22, 9.239], [6.669, 4.032, 0.322], [0.682, 7.277, 6.438], [3.14, 6.074, 7.266], [3.465, 0.013, 7.287], [7.567, 1.148, 6.815], [8.613, 8.804, 2.547], [5.876, 0.205, 8.311], [2.146, 1.956, 10.935]], "O": [[1.744, 1.169, 2.416], [9.78, 2.162, 0.331], [9.115, 9.044, 10.57], [3.922, 9.395, 9.196], [3.903, 0.529, 10.094], [9.687, 6.599, 10.257], [6.074, 4.143, 4.41], [4.584, 2.825, 0.731], [5.134, 5.571, 2.449], [5.064, 1.787, 3.537], [2.154, 8.007, 4.172], [1.897, 9.264, 11.047], [10.043, 7.218, 1.556], [9.947, 1.175, 5.692], [6.631, 1.849, 1.464], [6.936, 2.397, 9.293], [7.712, 6.539, 1.776], [2.834, 9.48, 1.966], [3.077, 10.404, 4.555], [1.078, 1.008, 6.546], [5.294, 2.316, 6.201], [1.451, 2.868, 4.051], [10.017, 8.235, 8.193], [4.607, 8.535, 3.505], [10.811, 8.2, 4.099], [9.083, 11.186, 0.803], [0.385, 11.008, 4.252], [5.442, 11.094, 5.53], [8.501, 10.696, 4.574], [10.481, 4.658, 0.573], [6.722, 5.044, 9.018], [5.541, 6.577, 5.003], [0.919, 5.692, 8.787], [8.884, 3.944, 9.841], [0.072, 3.201, 9.645], [5.915, 6.712, 10.936], [7.571, 7.562, 8.991], [10.366, 1.101, 2.373], [2.311, 2.552, 8.246], [5.132, 6.917, 8.349], [0.803, 5.822, 4.045], [0.928, 6.57, 0.06], [11.063, 9.963, 6.571], [1.345, 8.886, 8.517], [6.652, 10.753, 2.808], [6.876, 8.769, 4.68], [1.7, 0.322, 9.213], [4.518, 8.828, 6.094], [7.326, 1.754, 4.273], [1.152, 4.552, 6.375], [2.42, 3.435, 1.999]], "Si": [[4.359, 10.89, 8.784], [6.326, 6.578, 9.402], [2.514, 8.704, 9.648], [2.104, 0.988, 7.747], [4.003, 10.379, 5.877], [5.037, 5.363, 4.025], [5.408, 8.171, 4.866], [3.028, 3.188, 0.522], [11.206, 0.137, 5.758], [7.426, 1.01, 8.578], [0.756, 7.296, 4.67], [10.58, 6.249, 0.326], [7.275, 3.85, 9.959], [9.086, 7.843, 9.432], [10.123, 3.489, 10.72], [3.096, 9.112, 3.516], [1.326, 5.879, 7.227], [8.407, 0.855, 5.403], [0.479, 0.197, 2.7], [6.379, 1.09, 2.848], [7.66, 9.684, 3.605], [0.171, 8.613, 7.415], [8.924, 10.612, 10.553], [1.674, 3.058, 9.683], [1.878, 5.898, 10.128], [5.831, 2.618, 4.718], [5.884, 0.856, 6.729]]}}, "structure_relaxed_by_dft": {"cubic_cell_side_angstrom": 11.217, "positions_angstrom": {"Al": [[1.619, 4.444, 4.685], [6.291, 5.732, 1.096], [10.456, 8.773, 2.509]], "B": [[8.561, 7.499, 1.976], [1.86, 2.474, 2.842], [5.943, 2.925, 0.84], [1.715, 9.554, 1.15], [9.731, 1.124, 1.184], [2.585, 0.844, 10.189], [3.808, 6.693, 8.41], [3.53, 5.526, 6.077]], "N": [[3.523, 4.969, 4.854], [3.012, 7.05, 9.608], [0.444, 9.97, 1.742], [2.488, 4.356, 10.518], [8.715, 0.224, 9.216], [6.661, 4.036, 0.325], [0.675, 7.276, 6.427], [3.136, 6.061, 7.264], [3.487, 0.035, 7.287], [7.562, 1.161, 6.81], [8.598, 8.806, 2.537], [5.894, 0.194, 8.313], [2.16, 1.957, 10.927]], "O": [[1.739, 1.163, 2.398], [9.783, 2.17, 0.356], [9.089, 9.037, 10.56], [3.935, 9.38, 9.176], [3.907, 0.505, 10.107], [9.68, 6.592, 10.254], [6.066, 4.142, 4.392], [4.583, 2.82, 0.75], [5.117, 5.573, 2.438], [5.052, 1.781, 3.541], [2.162, 8.0, 4.177], [1.912, 9.266, 11.032], [10.038, 7.221, 1.553], [9.949, 1.178, 5.686], [6.629, 1.847, 1.474], [6.928, 2.387, 9.298], [7.697, 6.539, 1.772], [2.819, 9.484, 1.974], [3.082, 10.407, 4.556], [1.096, 1.0, 6.534], [5.282, 2.321, 6.205], [1.438, 2.854, 4.052], [10.025, 8.237, 8.2], [4.61, 8.535, 3.504], [10.805, 8.203, 4.084], [9.061, 11.185, 0.796], [0.393, 10.993, 4.248], [5.451, 11.088, 5.529], [8.498, 10.692, 4.575], [10.472, 4.66, 0.583], [6.714, 5.034, 9.009], [5.517, 6.566, 5.004], [0.919, 5.692, 8.778], [8.873, 3.94, 9.844], [0.072, 3.197, 9.65], [5.913, 6.713, 10.916], [7.572, 7.549, 8.969], [10.34, 1.082, 2.395], [2.31, 2.567, 8.241], [5.132, 6.916, 8.327], [0.805, 5.819, 4.031], [0.929, 6.577, 0.058], [11.057, 9.961, 6.569], [1.359, 8.886, 8.5], [6.636, 10.74, 2.818], [6.881, 8.746, 4.683], [1.708, 0.334, 9.2], [4.52, 8.825, 6.098], [7.317, 1.749, 4.271], [1.15, 4.55, 6.363], [2.419, 3.436, 2.006]], "Si": [[4.377, 10.88, 8.789], [6.322, 6.571, 9.38], [2.524, 8.696, 9.636], [2.116, 1.002, 7.739], [4.008, 10.38, 5.879], [5.016, 5.356, 4.014], [5.404, 8.163, 4.869], [3.031, 3.19, 0.527], [11.208, 0.138, 5.751], [7.442, 1.012, 8.572], [0.754, 7.295, 4.661], [10.577, 6.249, 0.331], [7.263, 3.842, 9.958], [9.081, 7.834, 9.424], [10.113, 3.487, 10.722], [3.096, 9.113, 3.519], [1.325, 5.877, 7.215], [8.405, 0.859, 5.406], [0.475, 0.191, 2.695], [6.369, 1.087, 2.853], [7.653, 9.677, 3.613], [0.178, 8.609, 7.406], [8.909, 10.609, 10.538], [1.673, 3.058, 9.682], [1.879, 5.901, 10.12], [5.818, 2.622, 4.721], [5.877, 0.86, 6.737]]}}, "notes_on_the_results": {"known_limit": "Over the 6 cells of amorphous Si₇₁B₂₀Al₉ oxynitride with 20% N, 8 of the 45 B atoms have only two neighbours. The learned potential's fast quench often leaves such atoms, so boron's coordination here, and the properties that depend on it, needn't be a real glass's."}, "run_times": ["melt and quench on the learned potential PET-MAD-S 1.6 (with VASP's single points, to correct its pressure), 6 runs (97 to 102 atoms): 5,637 to 6,289 s each on 4 vCPUs (AMD EPYC).", "r²SCAN+rVV10 relaxation in VASP, 6 runs (97 to 102 atoms): 391 to 486 s each on 16 vCPUs (AMD EPYC, Intel Xeon).", "r²SCAN response to a field in VASP, 4 runs (97 to 102 atoms): 910 to 1,574 s each on 16 vCPUs (AMD EPYC, Intel Xeon).", "r²SCAN+rVV10 force constants in VASP, 4 runs (97 to 102 atoms): 367 to 844 s each on 16 vCPUs (AMD EPYC, Intel Xeon).", "r²SCAN+rVV10 elastic constants in VASP, 6 runs (97 to 102 atoms): 549 to 1,140 s each on 16 vCPUs (AMD EPYC, Intel Xeon).", "HSE06 levels in VASP, 4 runs (97 to 102 atoms): 89 to 157 s each on 16 vCPUs (AMD EPYC, Intel Xeon).", "r²SCAN optical spectrum in VASP, 4 runs (97 to 102 atoms): 357 to 604 s each on 16 vCPUs (AMD EPYC, Intel Xeon).", "r²SCAN response to a field in VASP (again, by damped steps, as the Born charges had missed their sum rule), 2 runs (97 to 102 atoms): 844 to 2,938 s each on 16 vCPUs (AMD EPYC, Intel Xeon)."]}